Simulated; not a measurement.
{"fragment": "SiH2CH3", "formula": "SiCH5", "covered_by": "iPr-amd*, 2 in the cell, or 1.3 a nm²", "abbreviations": {"iPr-amd": "N,N'-diisopropylacetamidinate, C8H17N2"}, "face": "NiSi(111)", "about": "Part of a network of reactions for the thermal atomic layer deposition of NiSi on itself. The slab was cut from the crystal at rev-vdW-DF2's lattice (a = 5.156, b = 3.364, c = 5.600 Å), and is 8.2 Å thick, with its lowest 57% of atoms held and Ni and Si outermost. In rev-vdW-DF2 it had the lowest surface energy, by only 1 to 3%, of 39 endings of 9 low-index faces that aren't polar, each in its smallest cell, at chemical potentials midway between those of the film's equilibria with its two neighbouring solids. In rev-vdW-DF2's tests of this slab with Cl, CO and an adatom, a finer k-mesh than the energies' moved an energy of adsorption by up to 0.01 eV (0.8%), a wider cell (where the site was the same) by 0.009 eV (0.7%), and more held layers by 0.03 eV (2.3%), where the percentages are of those energies' mean size.", "method": "Plane-wave PAW DFT in our DFT code. rev-vdW-DF2 made the structures and vibrations, from starts that learned potentials proposed, and r²SCAN+rVV10, optB88-vdW and RPBE are single points on those structures. optB88-vdW is close kin to rev-vdW-DF2, so their agreement shows little. RPBE has no dispersion, so it binds large fragments too weakly, to the slab and to each other. A star marks what is adsorbed. Energies are electronic, with no zero-point energy unless they say so. PET-MAD ran with D3 dispersion. The slab is Ni56Si64, with its lowest 68 atoms held, in a cell of 1.54 nm² by 27.5 Å, with a dipole correction. Its k-mesh is 2×2 shifted for structures and 3×3 shifted for energies, which are extrapolated from a Gaussian smearing of 0.2 eV. Each energy had a search for lower electronic states. rev-vdW-DF2's also tested for a magnet, and the other methods have spin only where it found one. In a bond or a structure the slab's atoms are marked (s) and the layer's (l), and z is from the slab's highest atom under the layer alone. Atoms count as bonded within 1.22 times the sum of their covalent radii plus 0.1 Å, and hollows of different stacking aren't told apart. Wavenumbers are with the slab held still, so by the reduced mass the stretch of a bond to one of its atoms is too low, by up to about half where that atom is much the lighter. The layer is held still too, so the stretch of a heavy atom's bond to one of its light atoms can be several times too low. The layer's copies are spectators, and whatever the equation names is added to them. Every structure has that same count, which stay whole on the slab but are arranged anew, and its energy is taken against the layer alone, as its own search arranged it, which needn't be the lowest way. What is added can squeeze the spectators into the rest of a small cell, which can cost more than on a wide face at this coverage. Only a metal atom that is added, bare or in a complex, may bond to spectators, and not if one of its ligands is their like. Any other bond to one counts as another species, and so as another step. Whether such a layer would form, or last at a process's temperature, isn't tested here.", "the_layer_alone_in_rev-vdW-DF2": {"copies_by_their_bonds": {"N to 1 Ni; N to 1 Si": 2}}, "known_errors": ["Against 9 binding energies of H, O and small molecules on Ru, Rh and Ir, derived from measurements, the mean absolute error was 0.33 eV (29% of the mean size) in rev-vdW-DF2, 0.49 (43%) in r²SCAN+rVV10, 0.33 (29%) in optB88-vdW and 0.29 (25%) in RPBE. In rev-vdW-DF2, all of them were too strong. RPBE's error is mostly that of NH₃ and two alkanes, which it binds too weakly or not at all. In rev-vdW-DF2, 7 differences between them of over 0.2 eV (0.61 on average) were 25% off, and 100% had the right sign. So rev-vdW-DF2 missed our pass mark (0.2 eV and 25%, with differences under 50% off and 85% right in sign). Trends between faces are barely tested. No measured case had a halogen, a precursor or a large ligand, or was on Mo or a compound.", "That check is of clean faces. Among spectators only two values were checked, water's binding among O on Ru and CO's barrier to burning among O on Rh (with 0.44 of a layer, against the measured 0.5), and the mean absolute error was 0.18 eV (20% of the mean size) in rev-vdW-DF2, 0.33 (37%) in r²SCAN+rVV10, 0.18 (21%) in optB88-vdW and 0.27 (30%) in RPBE. These are too few for a pass.", "A lower arrangement may exist. A fragment that is no step's reactant has seldom had such a start.", "Of 161 random states and tops on covered faces, a search twice as long from another seed found one lower by over 0.1 eV for 29 (18%), by 1.12 eV at most, and only a higher one for 25. It found one for 1 of the 2 that had none.", "In 14 random cases with no spin in the narrower cells, VASP's r²SCAN+rVV10 gave the saddles' heights over their two ends within 0.008 eV of this program's on average (1.0% of their mean size), and 0.04 eV at worst."], "search": "The learned potential PET-MAD relaxed 64 starts, and then 32 changes to the lowest. Another learned potential relaxed the lowest again. DFT relaxed 4 of the proposed structures.", "reaction": "CH4(g) + SiH4(g) → SiH2CH3* + 1.5 H2(g)", "its_energy_eV": {"covered": {"rev-vdW-DF2": -0.57, "r²SCAN+rVV10": -0.69, "optB88-vdW": -0.64, "RPBE": 0.42, "range": "1.11 eV, 191% of their mean size (0.12 eV without RPBE)", "signs": "differ, but only by RPBE's"}, "clean": {"rev-vdW-DF2": -0.72, "r²SCAN+rVV10": -0.8, "optB88-vdW": -0.75, "RPBE": -0.15}}, "rise_from_the_clean_face_eV": {"rev-vdW-DF2": 0.16, "r²SCAN+rVV10": 0.12, "optB88-vdW": 0.11, "RPBE": 0.57, "range": "0.46 eV, 192% of their mean size (0.05 eV without RPBE)", "signs": "agree"}, "in_rev-vdW-DF2": {"bonded": "Si to 1 Si", "bonded_on_the_clean_face": "Si to 1 Si", "bonds_to_the_slab_Å": {"Si5–Si(s)": [2.36]}, "own_bonds_Å": {"C1–H2": 1.1, "C1–H3": 1.1, "C1–H4": 1.1, "C1–Si5": 1.89, "Si5–H6": 1.5, "Si5–H7": 1.5}, "bader_charge_e": -0.01, "bader_charges_e": {"C1": -0.7, "H2": 0.01, "H3": -0.0, "H4": 0.02, "Si5": 1.98, "H6": -0.66, "H7": -0.66}, "work_function_eV": {"the_layer_alone": 3.34, "with_it": 3.37}, "wavenumbers_cm-1": "72 91 156 164 184 280 452 596 653 676 835 858 923 1222 1397 1401 2098 2101 2924 3000 3008", "to_the_nearest_spectators_Å": ["H2–H(l) 2.49", "Si5–H(l) 2.84"], "structure_Å": "C1 0.00 0.00 2.86; H2 1.03 0.19 2.52; H3 -0.02 0.10 3.96; H4 -0.65 0.77 2.42; Si5 -0.52 -1.74 2.33; H6 -1.76 -2.15 3.08; H7 0.55 -2.70 2.77; Si(s) -0.71 -2.00 0.00; H(l) 1.68 2.39 3.50; H(l) -2.94 -0.24 2.42"}, "notes": ["Some of the clean face's values are from a cell of another width."], "run_times": ["a search for a fragment's layers with the learned potential PET-MAD (228 atoms): 4,192 s on 16 vCPUs (AMD EPYC).", "anneals by molecular dynamics, and relaxations with a learned potential, and not DFT (174 atoms): 88 s on one shared H100.", "relaxations with a learned potential, and not DFT, 2 runs (174 to 181 atoms): 2 to 3 s each on one shared H100.", "rev-vdW-DF2 relaxation of a slab in our DFT code, 8 runs (174 to 181 atoms): 318 to 1,640 s each on 16 vCPUs (AMD EPYC, Intel Xeon).", "rev-vdW-DF2 single point on a slab in our DFT code, with a search for lower electronic states, 3 runs (174 to 181 atoms): 90 to 1,047 s each on 16 vCPUs (AMD EPYC).", "a search for a fragment's poses with the learned potential PET-MAD (127 atoms): 228 s on 16 vCPUs (AMD EPYC).", "a search for a fragment's poses among spectators with the learned potential PET-MAD (181 atoms): 1,333 s on 16 vCPUs (Intel Xeon).", "r²SCAN+rVV10 single point on a slab in our DFT code, with a search for lower electronic states, 2 runs (174 to 181 atoms): 257 to 541 s each on 16 vCPUs (AMD EPYC).", "optB88-vdW single point on a slab in our DFT code, with a search for lower electronic states, 2 runs (174 to 181 atoms): 87 to 154 s each on 16 vCPUs (AMD EPYC).", "RPBE single point on a slab in our DFT code, with a search for lower electronic states, 2 runs (174 to 181 atoms): 87 to 115 s each on 16 vCPUs (AMD EPYC).", "rev-vdW-DF2 force constants of an adsorbate by finite differences in our DFT code, 2 runs (181 atoms): 955 to 1,614 s each on 16 vCPUs (AMD EPYC, Intel Xeon)."]}